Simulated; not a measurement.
{"formula": "Ba8RhAu4", "space_group": "R-3m", "property": "relaxed structure and formation energy", "method": {"name": "r²SCAN", "program": "dft", "known_error": "On alloys and other crystals with few anions or none in our tests, it missed measured formation enthalpies by 0.05 eV per atom and volumes by 1.5% on average. Its competing phases and elements may have used any of our builds. Put on one zero, their energies agreed within 0.13 meV per atom in nine of ten, but about one magnetic run in fifty ended in another state."}, "notes": ["A learned potential took the relaxation's first steps, and DFT finished it. No distortion of lower symmetry was looked for, except any that an order of spins or orbitals brings, so the crystal may be unstable against one.", "The values with spin–orbit coupling rest on a further run, with no atom moved and the spins started along c. All the others leave it out.", "The hull is built from a list of measured and predicted phases of these elements, in the same method. Most of those were relaxed by a learned potential and then loosely by DFT, which in a few left the potential's cell as it was.", "In our tests the cohesive energies of 22 transition metals missed by 0.4 eV per atom on average, and a compound carries its elements' errors in proportion.", "The states at the Fermi level are averaged over about 0.1 eV.", "A label such as Ba1 counts that element's sites, in the structure's order.", "The formation energy is relative to bcc Ba, fcc Rh and fcc Au.", "Our list of phases has no other structure of this formula, so none was compared."], "caution": "Some of these results are doubtful; see the notes after them.", "structure": {"cell": {"a": 9.331, "c": 22.483}, "sites": [["Ba", "6c", 0, 0, 0.2469], ["Ba", "18h", 0.1579, 0.8421, 0.081], ["Rh", "3a", 0, 0, 0], ["Au", "3b", 0, 0, 0.5], ["Au", "9d", 0.5, 0, 0.5]], "relaxed_in": "r²SCAN", "before_relaxation": {"source": "a calculated one from the Alexandria database", "space_group": "R-3m", "cell": {"a": 9.427, "c": 22.656}, "sites": [["Ba", "6c", 0, 0, 0.2458], ["Ba", "18h", 0.1581, 0.8419, 0.081], ["Rh", "3a", 0, 0, 0], ["Au", "3b", 0, 0, 0.5], ["Au", "9d", 0.5, 0, 0.5]]}}, "values": {"formation_energy_eV_per_atom": -0.533, "energy_above_hull_meV_per_atom": 37, "cohesive_energy_eV_per_atom": 3.26, "band_gap_eV": 0.0, "states_at_fermi_level_per_eV_per_atom": 0.69, "unenhanced_sommerfeld_coefficient_mJ_per_K2_per_mol_of_atoms": 1.63, "density_g_per_cm3": 5.85, "volume_Å3_per_atom": 43.47, "magnetic_order": "ferromagnetic", "kind_of_order_is_decided_in_this_method": false, "net_moment_μB_per_formula_unit": 0.83, "formation_energy_with_spin_orbit_eV_per_atom": -0.525, "band_gap_with_spin_orbit_eV": 0.0, "dimensions_of_bonding": 3, "is_polar": false, "nearest_neighbours_Å": {"Ba–Rh": 3.14, "Ba–Au": 3.24}, "neighbours": {"Ba1": "3 Au at 3.24 Å", "Ba2": "1 Rh at 3.14 Å and 3 Au (2 at 3.26 and 1 at 3.43 Å)", "Rh": "6 Ba at 3.14 Å [octahedron]", "Au1": "6 Ba at 3.43 Å [octahedron]", "Au2": "6 Ba (2 at 3.24 and 4 at 3.26 Å) [octahedron, angles 85 to 95°]"}, "lowest_mixture_of_other_formulas": [{"formula": "Ba6RhAu2", "space_group": "P2_1/c", "share_of_atoms": 0.692, "formation_energy_eV_per_atom": -0.472, "structure_is_from": "OQMD"}, {"formula": "BaAu", "space_group": "Pnma", "share_of_atoms": 0.308, "formation_energy_eV_per_atom": -0.789, "structure_is_from": "the Materials Project"}], "energy_above_that_mixture_meV_per_atom": 37}, "notes_on_the_results": {"notes": ["The magnetic order is undecided, since no order with opposed spins was tried. DFT often gives a metal weak moments that the real one lacks, so this one's may not be real.", "Its states at the Fermi level have no value with spin–orbit coupling, since the ground state and the further runs with it and without it don't all have the same net moment, which may or may not be the coupling's doing."]}, "run_times": {"relaxation_and_ground_state": ["The learned potential PET-MAD, first guess at the structure, which DFT may not use (13 atoms): 23 s on 4 vCPUs (AMD EPYC).", "r²SCAN single point, 4 runs (13 atoms): from 15 s (4×4×4 k-mesh, light settings) to 47 s (4×4×4 k-mesh, spin-polarised, light settings) on 4 vCPUs (AMD EPYC), summing to 2.1 min.", "r²SCAN relaxation, 4 runs (13 atoms): from 13 s (4×4×4 k-mesh, 4 steps) to 42 s (196 k-points, spin-polarised, 2 steps) on 16 vCPUs (AMD EPYC), summing to 1.9 min.", "r²SCAN single point with band energies (13 atoms, 196 k-points, bands at 60 k-points, spin-polarised): 55 s on 16 vCPUs (AMD EPYC).", "r²SCAN single point with density of states (13 atoms, 50 k-points, 400-point k-mesh for the density of states, spin-polarised): 37 s on 16 vCPUs (AMD EPYC).", "r²SCAN+SOC single point with density of states (13 atoms, 50 k-points, 400-point k-mesh for the density of states): 1.9 min on 16 vCPUs (AMD EPYC).", "Together these used 94 vCPU-minutes."]}}